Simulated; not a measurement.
{"formula": "B2S2O9", "space_group": "C2", "property": "Seebeck coefficient against doping and temperature", "of": {"carriers": "electrons"}, "method": {"name": "Boltzmann equation at a constant relaxation time, on r²SCAN's bands with spin–orbit coupling and without rVV10", "program": "The DFT code and BoltzTraP2 26.3.1", "known_error": "In our only tests with gaps over 1 eV in r²SCAN, on three oxides and TiCoSb, whose gaps reach 2.2 eV, it fell short of all 14 measured coefficients, typically by a third."}, "notes": ["BoltzTraP2 interpolated the bands from 166 k-points that symmetry leaves distinct, and misses further points near the edges by about 1 meV.", "Each mass is that of one parabolic band with as many electrons and the same conductivity or Seebeck coefficient.", "The values without an axis are for grains of all orientations side by side. In so low a symmetry the axes are the conductivity's principal ones, which are found anew at each doping and temperature.", "While one sign of carrier conducts, the coefficient depends on how the relaxation time changes with energy, and not on its length. The second set of values has scattering in proportion to the density of states, which in doped crystals missed measurements by more, nearly always falling short, and sometimes had the wrong sign.", "The highest power factor is sought among the dopings of 10¹⁷ to 10²¹ per cm³ that give the coefficient the carriers' own sign, and leave the Fermi level within 0.5 eV of the gap.", "Doping only moves the Fermi level in the static crystal's bands, which is crude at 10²¹ per cm³. Phonon drag and polarons are left out, and whether the crystal can be so doped or so heated isn't calculated.", "The remaining notes are on the crystal's structure and ground state.", "The gap in r²SCAN+rVV10 is typically 20 to 30% too narrow, by our tests."], "values": {"net_doping_per_cm3": [1e+18, 1e+19, 1e+20, 1e+21], "seebeck_coefficient_microvolt_per_K": {"300 K": [-438, -245, -87, -17], "600 K": [-529, -333, -152, -34], "900 K": [-582, -385, -196, -52]}, "seebeck_coefficient_with_scattering_by_density_of_states_microvolt_per_K": {"300 K": [-387, -198, -56, 5], "600 K": [-477, -282, -107, 2], "900 K": [-528, -331, -145, -4]}, "seebeck_coefficient_by_axis_microvolt_per_K": {"best conducting": {"300 K": [-439, -245, -88, -23], "600 K": [-530, -334, -153, -43], "900 K": [-585, -387, -199, -62]}, "second": {"300 K": [-438, -245, -87, -21], "600 K": [-528, -332, -151, -40], "900 K": [-582, -385, -196, -59]}, "third": {"300 K": [-438, -245, -87, -3], "600 K": [-529, -332, -151, -12], "900 K": [-579, -381, -191, -27]}}, "conductivity_over_relaxation_time_1e18_per_ohm_m_s": {"300 K": [0.042, 0.42, 4.0, 28], "600 K": [0.04, 0.4, 3.8, 27], "900 K": [0.038, 0.38, 3.6, 25]}, "conductivity_over_relaxation_time_by_axis_1e18_per_ohm_m_s": {"best conducting": {"300 K": [0.047, 0.47, 4.5, 34], "600 K": [0.045, 0.45, 4.3, 33], "900 K": [0.043, 0.42, 4.1, 32]}, "second": {"300 K": [0.04, 0.4, 3.8, 27], "600 K": [0.038, 0.38, 3.7, 26], "900 K": [0.036, 0.36, 3.5, 25]}, "third": {"300 K": [0.039, 0.39, 3.7, 23], "600 K": [0.037, 0.37, 3.5, 22], "900 K": [0.035, 0.34, 3.3, 20]}}, "fermi_level_above_the_conduction_band_bottom_eV": {"300 K": [-0.07, 0.0, 0.11, 0.46], "600 K": [-0.19, -0.07, 0.09, 0.46], "900 K": [-0.33, -0.15, 0.06, 0.44]}, "conductivity_mass_in_electron_masses": {"300 K": [0.67, 0.67, 0.71, 1.0], "600 K": [0.7, 0.71, 0.73, 1.0], "900 K": [0.75, 0.75, 0.78, 1.1]}, "seebeck_mass_in_electron_masses": {"300 K": [0.65, 0.65, 0.66, 0.55], "600 K": [0.66, 0.66, 0.67, 0.56], "900 K": [0.66, 0.66, 0.67, 0.58]}, "highest_power_factor_over_relaxation_time_1e10_W_per_m_K2_s": {"300 K": 3.3, "600 K": 8.9, "900 K": 15}, "doping_at_that_power_factor_per_cm3": {"300 K": 4e+19, "600 K": 1e+20, "900 K": 2e+20}, "seebeck_coefficient_at_that_power_factor_microvolt_per_K": {"300 K": -136, "600 K": -139, "900 K": -151}, "gap_of_these_bands_eV": 7.76}, "structure": {"cell": {"a": 7.769, "b": 4.151, "c": 8.459, "beta": 95.16}, "sites": [["B", "4c", 0.0019, 0, 0.8536], ["S", "4c", 0.1679, 0.4986, 0.7291], ["O", "2a", 0, 0.8552, 0], ["O", "4c", 0.0361, 0.7659, 0.7253], ["O", "4c", 0.1321, 0.2671, 0.8615], ["O", "4c", 0.166, 0.1614, 0.208], ["O", "4c", 0.1685, 0.3501, 0.5798]], "relaxed_in": "r²SCAN+rVV10", "starting_structure": "a calculated one from the Materials Project"}, "ground_state": {"method": "r²SCAN+rVV10", "program": "dft", "energy_above_hull_meV_per_atom": 0, "magnetic_order": "none"}, "notes_on_the_results": {"notes": ["The bands have a gap of 7.76 eV, against a gap of 7.76 eV without spin–orbit coupling.", "Within 0.3 eV of their bottom, the conduction bands have minima at Γ (one valley)."]}, "run_times": {"this_property": ["r²SCAN single point, 2 runs (13 atoms): 8 s (72 k-points) and 19 s (300 k-points) on 4 vCPUs (AMD EPYC).", "r²SCAN single point with band energies (13 atoms, 72 k-points, bands at 118 k-points): 10 s on 16 vCPUs (AMD EPYC).", "r²SCAN single point with band energies, 2 runs (13 atoms, 72 k-points): 11 s (bands at 20 k-points) and 11 s (bands at 15 k-points) on 4 vCPUs (AMD EPYC).", "r²SCAN+SOC single point with band energies, 3 runs (13 atoms, 72 k-points): from 7 s (bands at 5 k-points) to 25 s (bands at 115 k-points) on 16 vCPUs (AMD EPYC), summing to 50 s.", "BoltzTraP2, band interpolation and Boltzmann transport (13 atoms, 20 bands, 166 irreducible k-points): 12 s on 4 vCPUs (Intel Xeon).", "BoltzTraP2, band interpolation and search for valleys (13 atoms, 20 bands, 166 irreducible k-points): 4 s on 4 vCPUs (Intel Xeon).", "Together these used 20 vCPU-minutes."]}}